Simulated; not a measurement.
{"title": "The residual resistivity of amorphous Rh65O35", "composition, at.%": {"Rh": 65.0, "O": 35.0}, "series": ["The residual resistivity of amorphous Rh–O"], "method": "The Kubo–Greenwood formula, summed by our own script on the levels and velocities of plane-wave PAW DFT in VASP 6.6.1, in r²SCAN, PBEsol and LDA, all on structures that PBEsol relaxed at 520 eV on 2×2×2 k-points. Each method has one self-consistent run on each cell, on 8 other inequivalent k-points, at 400 eV, with a Gaussian smearing of 0.1 eV and the PBE PAW datasets O and Rh. The runs have no spin, and no moments were tried. A periodic cell conducts perfectly by itself, so each one's conductivity, as a mean over directions, was summed with an added scattering rate η of 0.1 to 0.5 eV (a Lorentzian's half width), and fitted to 1/(ρ + aη) + cη. The result is the cells' mean ρ, and the extrapolation is our own. The atoms are at rest, so it leaves out phonons, as well as grain boundaries, surfaces, spin–orbit coupling and localisation beyond the cell.", "structures found by": "Three glasses of 140 atoms in a cube were quenched on the learned potential PET-MAD-XS, which has no spin, with every mass set to 40 u. Each random packing was held at 3200 K for 4 ps, cooled to 960 K at a fixed volume, in 20 ps, and then further at zero pressure. The learned potential PET-MAD relaxed its atoms, and PBEsol then relaxed those and its volume. That is a far faster quench than any real one, and a deposited film may be less dense, differently ordered, partly crystalline or of several phases.", "our tests": "We haven't tested the size of the glass's cell, or the speed of its quench.", "lab check": "This method missed its lab check on glasses. r²SCAN (or PBEsol, for one with moments) was off by a factor of 1.5 on average, where our limit for passing is 1.35, against the measured resistivities of 14 amorphous alloys of transition metals with Si, Al or N. It was too low for 12 of them, and sevenfold too low for the richest in Si. It also put two of Ti with Si in the wrong order, among three pairs that differ only in composition. All were of two elements, only one had N, and none had Cu, Ru, Rh, Ir, B, C, O or two transition metals.", "results": {"r²SCAN": {"the residual resistivity, in µΩ·cm": 156, "the same from each cell alone, µΩ·cm": [167, 150, 151], "the same from η of 0.2 to 0.6 eV, µΩ·cm": 156, "states at the Fermi level, per eV and atom": 0.93}, "PBEsol": {"the residual resistivity, in µΩ·cm": 142, "the same from each cell alone, µΩ·cm": [151, 138, 138], "the same from η of 0.2 to 0.6 eV, µΩ·cm": 143, "states at the Fermi level, per eV and atom": 1.0}, "LDA": {"the residual resistivity, in µΩ·cm": 141, "the same from each cell alone, µΩ·cm": [150, 137, 137], "the same from η of 0.2 to 0.6 eV, µΩ·cm": 142, "states at the Fermi level, per eV and atom": 1.0}}, "the methods' range, as % of their mean": 10, "each element's rough share of the states at the Fermi level within the atoms' spheres, in r²SCAN, %": {"Rh": 92, "O": 8}, "the relaxed cells, in PBEsol": {"density, g/cm³": 9.77, "shortest and typical distance from an atom of the first element to the nearest of the second, Å": {"O–O": [2.4, 2.63], "O–Rh": [1.87, 1.96], "Rh–Rh": [2.41, 2.56]}}, "the first cell": {"vectors, Å": [[12.003, 0.0, 0.0], [0.0, 12.003, 0.0], [0.0, 0.0, 12.003]], "atoms, Å": [["O", 10.95, 2.22, 5.55], ["O", 10.75, 4.31, 9.99], ["O", 0.44, 0.51, 3.85], ["O", 3.56, 9.92, 9.08], ["O", 10.44, 4.82, 6.15], ["O", 4.04, 9.27, 2.78], ["O", 6.09, 6.98, 8.8], ["O", 6.33, 11.49, 8.21], ["O", 8.23, 6.41, 6.54], ["O", 0.12, 1.18, 7.68], ["O", 0.08, 0.71, 10.41], ["O", 4.27, 7.64, 4.89], ["O", 7.38, 2.59, 1.49], ["O", 4.51, 2.46, 6.51], ["O", 8.8, 9.76, 8.78], ["O", 1.5, 11.35, 6.1], ["O", 1.5, 8.21, 3.8], ["O", 4.4, 5.56, 7.01], ["O", 1.33, 2.89, 4.35], ["O", 10.04, 8.05, 0.48], ["O", 0.75, 3.92, 8.09], ["O", 1.31, 10.5, 10.43], ["O", 2.42, 8.93, 6.59], ["O", 9.6, 11.98, 7.4], ["O", 9.26, 6.5, 10.29], ["O", 0.78, 8.05, 11.87], ["O", 7.58, 0.48, 4.93], ["O", 10.11, 5.18, 3.29], ["O", 5.14, 11.68, 4.88], ["O", 5.9, 4.15, 8.55], ["O", 6.54, 4.47, 5.89], ["O", 7.64, 8.38, 1.39], ["O", 6.44, 6.92, 11.3], ["O", 5.57, 5.28, 3.84], ["O", 3.26, 6.78, 11.76], ["O", 10.0, 5.15, 0.51], ["O", 2.49, 0.34, 8.69], ["O", 11.25, 9.94, 4.46], ["O", 1.68, 6.3, 2.12], ["O", 6.8, 5.41, 1.28], ["O", 3.21, 7.09, 8.76], ["O", 0.7, 8.09, 9.05], ["O", 1.17, 2.57, 0.58], ["O", 7.91, 6.62, 3.63], ["O", 6.27, 9.74, 6.19], ["O", 3.23, 3.16, 9.05], ["O", 5.83, 3.84, 11.2], ["O", 10.32, 2.7, 1.86], ["O", 0.66, 5.2, 11.82], ["Rh", 9.62, 10.38, 10.4], ["Rh", 4.7, 0.99, 10.7], ["Rh", 7.42, 8.19, 6.33], ["Rh", 0.57, 10.14, 0.2], ["Rh", 11.58, 3.84, 0.83], ["Rh", 1.07, 8.29, 1.85], ["Rh", 7.29, 1.18, 8.23], ["Rh", 4.43, 11.87, 8.41], ["Rh", 6.25, 10.84, 10.06], ["Rh", 3.58, 8.12, 1.14], ["Rh", 1.1, 0.51, 1.08], ["Rh", 9.43, 1.24, 4.69], ["Rh", 10.65, 8.11, 5.07], ["Rh", 6.39, 5.87, 7.18], ["Rh", 4.75, 8.39, 8.86], ["Rh", 3.35, 11.62, 5.53], ["Rh", 8.68, 0.08, 1.47], ["Rh", 9.66, 10.72, 3.4], ["Rh", 9.4, 2.0, 7.1], ["Rh", 5.1, 10.91, 0.47], ["Rh", 7.89, 3.21, 5.56], ["Rh", 8.85, 6.41, 8.38], ["Rh", 3.6, 0.93, 1.01], ["Rh", 0.86, 4.87, 9.87], ["Rh", 10.92, 0.17, 8.84], ["Rh", 10.45, 7.78, 2.47], ["Rh", 0.33, 10.71, 2.79], ["Rh", 4.15, 4.82, 2.57], ["Rh", 10.95, 0.87, 2.46], ["Rh", 2.75, 2.23, 5.56], ["Rh", 7.13, 10.65, 2.89], ["Rh", 1.57, 9.8, 4.88], ["Rh", 6.09, 1.42, 5.79], ["Rh", 2.29, 4.6, 4.3], ["Rh", 9.97, 8.73, 7.59], ["Rh", 11.95, 5.62, 2.78], ["Rh", 5.07, 9.61, 4.66], ["Rh", 7.87, 3.85, 8.48], ["Rh", 7.86, 10.53, 5.35], ["Rh", 3.48, 7.27, 6.72], ["Rh", 11.4, 6.69, 0.15], ["Rh", 8.29, 7.44, 11.81], ["Rh", 2.18, 0.36, 10.74], ["Rh", 7.58, 10.01, 0.2], ["Rh", 6.03, 5.42, 10.07], ["Rh", 0.23, 0.78, 5.8], ["Rh", 5.0, 2.28, 8.51], ["Rh", 2.8, 10.56, 1.78], ["Rh", 8.93, 4.55, 10.82], ["Rh", 9.18, 2.35, 0.24], ["Rh", 0.52, 8.52, 6.96], ["Rh", 11.77, 9.83, 9.23], ["Rh", 5.51, 8.72, 11.25], ["Rh", 11.92, 3.97, 5.17], ["Rh", 1.58, 5.18, 6.87], ["Rh", 3.29, 5.12, 8.85], ["Rh", 2.43, 0.66, 3.38], ["Rh", 8.12, 0.26, 11.04], ["Rh", 3.03, 6.9, 3.51], ["Rh", 8.72, 5.78, 1.96], ["Rh", 9.16, 5.74, 4.96], ["Rh", 6.6, 4.01, 2.63], ["Rh", 7.35, 8.55, 8.94], ["Rh", 4.59, 2.36, 3.33], ["Rh", 1.67, 2.16, 8.27], ["Rh", 10.39, 10.98, 5.97], ["Rh", 11.54, 2.59, 10.46], ["Rh", 11.08, 7.15, 9.59], ["Rh", 11.19, 6.45, 7.02], ["Rh", 5.82, 8.74, 2.02], ["Rh", 9.15, 3.44, 3.4], ["Rh", 4.41, 3.29, 0.41], ["Rh", 10.16, 10.0, 0.95], ["Rh", 7.36, 1.46, 3.17], ["Rh", 8.35, 8.55, 3.77], ["Rh", 2.51, 5.1, 0.64], ["Rh", 6.23, 1.17, 0.71], ["Rh", 5.11, 6.09, 0.55], ["Rh", 9.29, 2.01, 9.63], ["Rh", 4.97, 11.93, 2.89], ["Rh", 2.06, 7.5, 10.32], ["Rh", 2.35, 2.93, 10.83], ["Rh", 2.29, 10.57, 7.73], ["Rh", 6.91, 2.45, 10.49], ["Rh", 3.13, 9.84, 11.06], ["Rh", 2.4, 3.03, 2.09], ["Rh", 4.74, 4.05, 5.29], ["Rh", 6.09, 7.2, 4.23], ["Rh", 0.79, 6.7, 4.98], ["Rh", 10.38, 4.2, 8.07], ["Rh", 10.81, 0.24, 11.88]]}, "run_times": ["melting and quenching, on the learned potential PET-MAD-XS, 3 runs (140 atoms): 586 to 1,432 s each on 4 vCPUs (AMD EPYC, Intel Xeon).", "relaxations with the learned potential PET-MAD, and not DFT, 3 runs (140 atoms): 17 to 43 s each on 4 vCPUs (AMD EPYC, Intel Xeon).", "PBEsol relaxation, in VASP, 7 runs (140 atoms): 370 to 4,013 s each on 32 vCPUs (AMD EPYC, Intel Xeon).", "r²SCAN single point with optical matrix elements, in VASP, 3 runs (140 atoms): 1,103 to 1,757 s each on 32 vCPUs (AMD EPYC, Intel Xeon).", "PBEsol single point with optical matrix elements, in VASP, 3 runs (140 atoms): 760 to 1,214 s each on 32 vCPUs (AMD EPYC).", "LDA single point with optical matrix elements, in VASP, 3 runs (140 atoms): 639 to 942 s each on 32 vCPUs (AMD EPYC, Intel Xeon)."]}